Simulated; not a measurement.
{"film": "amorphous In–Ga–Zn oxide (In:Ga:Zn = 10:1:1)", "defect": "one added H", "series": "Added H atoms in amorphous In–Ga–Zn oxide (In:Ga:Zn = 10:1:1), from site to site", "method": "Plane-wave PAW DFT in our DFT code, at the one k-point (¼, ¼, ¼) and at the film's own fixed lattice. r²SCAN found the structures, with the middle of a smooth cutoff at 330 eV in the searches and then at 540 eV. HSE06, DD-PBE0 and HISS are single points at those structures, at 510 eV. DD-PBE0 has 1/ε∞ = 0.25 of exact exchange, by the film's calculated ε∞, and HISS is a double range-separated hybrid. An even number of electrons was relaxed without spin, and then tested for a lower magnetic state in r²SCAN, but in the hybrids only at saddles with a narrow gap. \"HSE06, relaxed\" is no single point, but has each structure converged again in HSE06. At each charge DFT relaxed starting structures about the site, and for a full shell that stayed there a learned potential proposed more. The lowest form at the site was taken, which needn't be the lowest in the cell. Where hops were searched, it then settled, step by step, into any lower minimum that it reaches with its electrons kept, either over less than 0.2 eV or, if that minimum is no hop away, by a way no higher than its lowest hop. Values are for the settled form unless they say otherwise. H was searched throughout one sphere, of radius 3.5 Å about an O, so its forms lie at different places. At +1 it's a hydroxyl. At −1 it was searched as H⁻ on metal, and separately as a hydroxyl beside two electrons that metals trap within 4.2 Å of the H, and a level takes the lower of those in each method unless it says otherwise. That second search mostly began by drawing two metals together as the O between them made way. It had no learned potential, hops or settling, so how fast its form arises is unknown, and charge 0 wasn't started from it. A hop moves an O or H by over 1.5 Å to another site, or changes what an H is bonded to. It keeps any trapped electrons at every minimum and saddle on its way, and in r²SCAN has a barrier back of at least 0.15 eV. Its barrier is r²SCAN's highest saddle over the start, with no zero-point energy or correction for images. Where it has several, those within 0.1 eV of that one were tested too, and some lower ones, as where its prefactor is large. Its rate adds the waiting time over any of them that lengthens the wait by a quarter or more in some method. An untested one may still be the slowest. A rate is along that one way, and counts no time in any minimum but the start. A hop's end may fall further. A single hop may be undone, so these aren't the activation energies of diffusion. Climbing-image nudged elastic bands (NEBs) ran towards the likeliest neighbouring minima. A saddle was sought at each hump, and any that converged was relaxed down both sides, until saddles, or NEBs with no hump, joined the two ends, or a few rounds had run. The lowest hops found are given, with each sort of end in turn. Rates are from harmonic transition-state theory with quantum modes and no thermal expansion, times Skodje and Truhlar's tunnelling factor for a parabolic barrier. A prefactor is one saddle's rate divided by exp(−barrier/kT), so it includes the zero-point energy, which the barrier leaves out. Every method's rate has r²SCAN's prefactor, in which any other mode within 15 cm⁻¹ of zero counts as 15. The modes are the whole cell's, at the lower cutoff. Structures and charges are r²SCAN's. In, Ga and Zn count as bonded to O within 2.65, 2.35 and 2.5 Å, and to H within 2.45, 2.2 and 2.25. A bond to O is broken or made if it passes that by 0.15 Å on both sides. Coordinates are in Å from the O, the vacant site, the H or the middle of two H.", "film's_making": "The film is modelled by 7 cubic, periodic and stoichiometric cells of 177 atoms, with no surface and no hydrogen of their own. A learned potential cooled each from a melt, at 30 K/ps from 1,900 to 700 K, at no pressure. Most compositions were cooled more slowly, but those like this one then tend to crystallise. 1 more of this film's cells was dropped for beginning to crystallise. r²SCAN relaxed the cells to zero pressure, though a cube keeps a shear stress of about 1 GPa, and aged them: it put a vacancy (neutral, and +2) or a proton at each O, or a hydride beside each metal atom, relaxed, undid that and relaxed again, and kept any form that was over 0.04 eV lower with no O–O or metal–metal bond. A wider search can still find lower ones. A sputtered or ALD film isn't made so, and its structure may differ.", "known_errors": "At 34 sites r²SCAN's search was repeated with twice the effort and another seed. Of their 50 lowest barriers, 37 stayed within 0.05 eV. The rest moved by a median of 24%, and three several-fold, mostly as the defect began in another form. At the full cutoff and with opposite finite differences, 12 hops' r²SCAN prefactors moved by 0.08 of a decade (root mean square; 20%), but the harmonic approximation itself wasn't tested. Converged again in cells eight times as large, in r²SCAN at the lower cutoff, 61 barriers moved by 0.10 eV (root mean square; 12% of their mean), and most where the defect rearranges the film widely. Nine more had saddles whose filled level lay over r²SCAN's conduction edge or within 0.3 eV of it, and at least four of those ionised. Even with their electrons kept at the defect, the nine fell by 25% on average (17% in HSE06 at those structures), and two by over 75%. At the same structures, 31 r²SCAN barriers differed in VASP by 0.05 eV (root mean square; 6%). Against the RPA at the same structures, 36 barriers of defects with H were on average 12% lower in r²SCAN, and 7 to 8% in HSE06 and DD-PBE0, while HISS's scattered by 12%. For 24 of bare vacancies, the root mean square difference was 5% in HSE06 and DD-PBE0, 10% in r²SCAN and 14% in HISS. ", "lab_check": "We found no measurement of single hops in a film, or of H⁻'s, so only H⁺'s long-range diffusion was tested. For H⁺ in crystalline In₂O₃, HSE06's diffusivity at 450 °C was 6 times the measured one, within our bar of 30 times, but its activation energy was 44% (0.21 eV) too high, which misses our bar of 25%. In amorphous InGaZnO₄, HSE06's diffusivity (a geometric mean of eight cells) was off from four measured ones by a factor of 12 (from the logarithms' root mean square), within the bar of 30, being about 12 times too low at 100 °C and 19 times too high at 400. Its activation energy was 54% (0.44 eV) over the slope through those four, which misses the bar of 25%, and the other methods' were 46 to 68% over. The search was widened after the first comparison, in which HSE06 had a factor of 14 and 61%. The four are from one study, by way of a later paper's figure, of films rich in H whose ratio we took to be 1:1:1, and don't lie on one line: deuterium's slope up to 200 °C is 0.89 eV, and H's from 300 °C is 1.29. In crystalline ZnO, where we set no bar as measured slopes disagree, HSE06's diffusivity at 300 °C was about 85 times two measured ones, which traps may lower. Models of films' anneals and transistors' drift that were built on like calculations have missed their tests against measurements.", "cell": {"atoms": "In60 Ga6 Zn6 O105", "side_Å": 13.36, "film's_density_g/cm³": 6.57}, "site": "cell 4, site 117, an O that was chosen at random, apart from its cell's others", "charges": [{"charge": "+1", "start": {"hydrogen_is": "a hydroxyl", "hydrogen": [{"nearest_O_Å": 0.985, "next_O_Å": 1.95, "between_those_O_Å": 2.86, "nearest_O's_metals": "Zn at 2.08 Å (4 O), In at 2.18 Å (5 O), In at 2.35 Å (6 O)", "Bader_charge_e": 0.61}]}, "search": "15 relaxations at neighbouring places, 23 NEBs and 30 saddles", "hops": [{"hop": "the proton moves to another O", "saddles_on_the_way": 2, "at_the_highest": "H turns on its O", "H_moves_Å": [3.21], "film's_change": {"furthest_move": "O by 0.69 Å", "move_over_0.5_Å": "1 O and 1 In", "bonds_broken": "1 In–O"}, "saddle": {"its_unstable_mode_moves_most": "H", "hydrogen": [{"nearest_O_Å": 0.967, "next_O_Å": 2.15, "between_those_O_Å": 3.07, "nearest_O's_metals": "Zn at 1.98 Å (4 O), In at 2.17 Å (6 O)", "Bader_charge_e": 0.55}], "atoms_within_3.5_Å_of_the_moving_H_xyz": "H 0.00 0.00 0.00; O -0.72 0.49 0.41; O 0.93 -1.47 -1.27; In -0.02 -2.24 0.59; In -0.42 2.33 -0.69; O 1.80 -1.44 1.39; Zn -2.40 -0.16 1.24; O 1.61 2.18 -1.04; O -0.81 1.33 -2.48; In 2.84 -0.97 -0.37; O -1.76 -1.95 1.65; O 1.75 1.70 2.04; In 0.05 -0.60 -3.12", "imaginary_wavenumber_cm⁻¹": 410}, "end": {"hydrogen_is": "a hydroxyl", "hydrogen": [{"nearest_O_Å": 0.983, "next_O_Å": 1.96, "between_those_O_Å": 2.92, "nearest_O's_metals": "In at 2.24 Å (5 O), In at 2.33 Å (6 O), In at 2.34 Å (5 O)", "Bader_charge_e": 0.57}]}, "end_over_the_start_eV": {"r²SCAN": 0.32, "HSE06": 0.31, "DD-PBE0": 0.32, "HISS": 0.33, "HSE06, relaxed": 0.31}, "barrier_eV": {"r²SCAN": 0.82, "HSE06": 0.81, "DD-PBE0": 0.81, "HISS": 0.8, "HSE06, relaxed": 0.8}, "barrier's_range_across_methods": {"eV": 0.03, "percent_of_their_mean": 3}, "zero-point_change_eV": -0.03, "other_saddles_that_slow_it": [{"over_r²SCAN's_highest_eV": {"r²SCAN": -0.09, "HSE06": -0.02, "DD-PBE0": -0.02, "HISS": 0.1}, "imaginary_wavenumber_cm⁻¹": 1087, "zero-point_change_eV": -0.13, "prefactor_THz": {"100 °C": 700.0, "250 °C": 170.0, "400 °C": 84.0}}], "rates": {"100 °C": {"prefactor_THz": 47.0, "log10_of_the_rate_per_second": {"r²SCAN": 2.6, "HSE06": 2.8, "DD-PBE0": 2.7, "HISS": 2.4, "HSE06, relaxed": 2.9}, "range_in_decades": 0.5, "H's_rate_over_D's": 1.5}, "250 °C": {"prefactor_THz": 46.0, "log10_of_the_rate_per_second": {"r²SCAN": 5.7, "HSE06": 5.8, "DD-PBE0": 5.8, "HISS": 5.4, "HSE06, relaxed": 5.9}, "range_in_decades": 0.5, "H's_rate_over_D's": 1.4}, "400 °C": {"prefactor_THz": 46.0, "log10_of_the_rate_per_second": {"r²SCAN": 7.5, "HSE06": 7.5, "DD-PBE0": 7.5, "HISS": 7.0, "HSE06, relaxed": 7.6}, "range_in_decades": 0.5, "H's_rate_over_D's": 1.5}}, "notes": ["Its rates, and H's over D's (in r²SCAN), count the other saddle given too, while the barrier and the prefactor beside them are those of r²SCAN's highest alone. A height over it is from single points at both saddles, as the search left them, with spin tested only at a narrow gap. Relaxed HSE06 takes HSE06's."]}, {"hop": "the proton moves to another O", "saddles_on_the_way": 1, "H_moves_Å": [1.43], "film's_change": {"furthest_move": "O by 0.47 Å"}, "saddle": {"its_unstable_mode_moves_most": "H", "hydrogen": [{"nearest_O_Å": 1.186, "next_O_Å": 1.33, "between_those_O_Å": 2.44, "nearest_O's_metals": "In at 2.16 Å (5 O), In at 2.26 Å (5 O), In at 2.30 Å (6 O), In at 2.53 Å (6 O)", "Bader_charge_e": 0.61}], "atoms_within_3.5_Å_of_the_moving_H_xyz": "H 0.00 0.00 0.00; O 0.90 -0.77 0.12; O -1.16 0.39 -0.50; In -0.92 -1.79 -0.83; O 1.06 2.11 0.76; In 2.12 -0.55 -1.65; In 2.13 0.67 1.80; In -1.03 2.11 -1.67; O 0.35 -1.27 -2.63; Zn -3.08 0.16 0.20; O 0.45 0.12 3.06; O -2.58 -1.68 0.43; O 3.13 0.77 -0.20; In 1.64 -2.66 1.11; O -0.02 -3.45 0.15; O 0.92 2.48 -2.27", "imaginary_wavenumber_cm⁻¹": 1116}, "end": {"hydrogen_is": "a hydroxyl", "hydrogen": [{"nearest_O_Å": 0.988, "next_O_Å": 1.93, "between_those_O_Å": 2.83, "nearest_O's_metals": "In at 2.18 Å (5 O), In at 2.22 Å (6 O), In at 2.26 Å (5 O)", "Bader_charge_e": 0.62}]}, "end_over_the_start_eV": {"r²SCAN": 0.71, "HSE06": 0.67, "DD-PBE0": 0.67, "HISS": 0.61, "HSE06, relaxed": 0.67}, "barrier_eV": {"r²SCAN": 0.99, "HSE06": 0.97, "DD-PBE0": 0.98, "HISS": 1.01, "HSE06, relaxed": 0.95}, "barrier's_range_across_methods": {"eV": 0.05, "percent_of_their_mean": 5}, "zero-point_change_eV": -0.12, "rates": {"100 °C": {"prefactor_THz": 710.0, "log10_of_the_rate_per_second": {"r²SCAN": 1.4, "HSE06": 1.7, "DD-PBE0": 1.7, "HISS": 1.3, "HSE06, relaxed": 2.0}, "range_in_decades": 0.7, "H's_rate_over_D's": 5.5}, "250 °C": {"prefactor_THz": 180.0, "log10_of_the_rate_per_second": {"r²SCAN": 4.7, "HSE06": 4.9, "DD-PBE0": 4.9, "HISS": 4.6, "HSE06, relaxed": 5.1}, "range_in_decades": 0.5, "H's_rate_over_D's": 3.2}, "400 °C": {"prefactor_THz": 92.0, "log10_of_the_rate_per_second": {"r²SCAN": 6.5, "HSE06": 6.7, "DD-PBE0": 6.7, "HISS": 6.4, "HSE06, relaxed": 6.8}, "range_in_decades": 0.4, "H's_rate_over_D's": 2.5}}}, {"hop": "the proton moves to another O", "saddles_on_the_way": 2, "H_moves_Å": [2.53], "film's_change": {"furthest_move": "O by 0.67 Å", "move_over_0.5_Å": "1 O", "bonds_broken": "1 In–O"}, "saddle": {"its_unstable_mode_moves_most": "H", "hydrogen": [{"nearest_O_Å": 1.195, "next_O_Å": 1.24, "between_those_O_Å": 2.42, "nearest_O's_metals": "Zn at 2.00 Å (4 O), In at 2.12 Å (5 O), In at 2.27 Å (6 O)", "Bader_charge_e": 0.6}], "atoms_within_3.5_Å_of_the_moving_H_xyz": "H 0.00 0.00 0.00; O -0.75 0.45 0.82; O 0.81 -0.65 -0.68; In -0.13 -1.67 1.37; In -0.43 2.41 0.08; In 0.02 -0.07 -2.61; O -0.84 1.82 -1.86; In 2.78 -0.43 0.23; O 1.79 -0.99 1.97; Zn -2.45 0.27 1.85; O 1.56 2.66 -0.41; O -0.59 -3.08 -0.26; O -1.86 -1.47 2.49", "imaginary_wavenumber_cm⁻¹": 810}, "end": {"hydrogen_is": "a hydroxyl", "hydrogen": [{"nearest_O_Å": 0.994, "next_O_Å": 1.69, "between_those_O_Å": 2.68, "nearest_O's_metals": "In at 2.20 Å (5 O), In at 2.21 Å (5 O)", "Bader_charge_e": 0.59}]}, "end_over_the_start_eV": {"r²SCAN": 0.82, "HSE06": 0.76, "DD-PBE0": 0.76, "HISS": 0.74, "HSE06, relaxed": 0.75}, "barrier_eV": {"r²SCAN": 1.02, "HSE06": 0.99, "DD-PBE0": 1.0, "HISS": 1.03, "HSE06, relaxed": 0.98}, "barrier's_range_across_methods": {"eV": 0.04, "percent_of_their_mean": 4}, "zero-point_change_eV": -0.12, "rates": {"100 °C": {"prefactor_THz": 290.0, "log10_of_the_rate_per_second": {"r²SCAN": 0.6, "HSE06": 1.1, "DD-PBE0": 1.0, "HISS": 0.6, "HSE06, relaxed": 1.2}, "range_in_decades": 0.6, "H's_rate_over_D's": 4.3}, "250 °C": {"prefactor_THz": 95.0, "log10_of_the_rate_per_second": {"r²SCAN": 4.1, "HSE06": 4.5, "DD-PBE0": 4.4, "HISS": 4.1, "HSE06, relaxed": 4.5}, "range_in_decades": 0.4, "H's_rate_over_D's": 2.9}, "400 °C": {"prefactor_THz": 53.0, "log10_of_the_rate_per_second": {"r²SCAN": 6.1, "HSE06": 6.3, "DD-PBE0": 6.3, "HISS": 6.0, "HSE06, relaxed": 6.3}, "range_in_decades": 0.3, "H's_rate_over_D's": 2.3}}}]}, {"charge": "−1", "start": {"hydrogen_is": "H on metal", "hydrogen": [{"nearest_O_Å": 2.566, "its_metals": "In at 1.85 Å (5 O), In at 2.28 Å (4 O)", "Bader_charge_e": -0.45}]}, "search": "22 relaxations at neighbouring places, 11 NEBs and 20 saddles", "ionising": "It can give electrons to the conduction band, as it becomes a hydroxyl. In r²SCAN the lowest such way found has its top 0.63 eV over the start. That is only an upper bound, and has no rate, since the band lies well over its true edge at this k-point. That way is lower than any hop that was found at this charge, so in r²SCAN it would probably ionise first.", "hops": [{"hop": "H moves among the metals", "saddles_on_the_way": 1, "H_moves_Å": [3.62], "film's_change": {"furthest_move": "O by 0.89 Å", "move_over_0.5_Å": "3 O", "bonds_broken": "2 In–O", "bonds_made": "1 In–O"}, "saddle": {"its_unstable_mode_moves_most": "H", "hydrogen": [{"nearest_O_Å": 2.184, "its_metals": "In at 1.78 Å (4 O)", "Bader_charge_e": -0.37}], "atoms_within_3.5_Å_of_the_moving_H_xyz": "H 0.00 0.00 0.00; In -0.67 0.38 -1.61; O 0.99 0.69 1.82; Ga -1.50 -2.01 0.44; O -2.19 -0.96 -0.90; O 0.31 2.31 -1.05; In -0.18 2.43 0.95; O -1.21 -1.30 2.13; O -0.06 -2.93 -0.16; O 0.43 -0.98 -2.74; In 1.56 -2.34 -1.49; In 3.00 0.35 1.14; In 0.66 -1.31 2.98; O 3.18 -1.40 -0.16", "imaginary_wavenumber_cm⁻¹": 277}, "end": {"hydrogen_is": "H on metal", "hydrogen": [{"nearest_O_Å": 2.48, "its_metals": "In at 1.84 Å (5 O), In at 1.97 Å (4 O)", "Bader_charge_e": -0.41}]}, "end_over_the_start_eV": {"r²SCAN": -0.29, "HSE06": -0.3, "DD-PBE0": -0.3, "HISS": -0.35, "HSE06, relaxed": -0.29}, "barrier_eV": {"r²SCAN": 0.73, "HSE06": 0.75, "DD-PBE0": 0.75, "HISS": 0.82, "HSE06, relaxed": 0.75}, "barrier's_range_across_methods": {"eV": 0.09, "percent_of_their_mean": 12}, "zero-point_change_eV": -0.02, "rates": {"100 °C": {"prefactor_THz": 13.0, "log10_of_the_rate_per_second": {"r²SCAN": 3.2, "HSE06": 3.0, "DD-PBE0": 3.0, "HISS": 2.0, "HSE06, relaxed": 3.0}, "range_in_decades": 1.2, "H's_rate_over_D's": 1.2}, "250 °C": {"prefactor_THz": 13.0, "log10_of_the_rate_per_second": {"r²SCAN": 6.1, "HSE06": 5.9, "DD-PBE0": 5.9, "HISS": 5.2, "HSE06, relaxed": 5.9}, "range_in_decades": 0.9, "H's_rate_over_D's": 1.2}, "400 °C": {"prefactor_THz": 14.0, "log10_of_the_rate_per_second": {"r²SCAN": 7.7, "HSE06": 7.5, "DD-PBE0": 7.5, "HISS": 7.0, "HSE06, relaxed": 7.6}, "range_in_decades": 0.7, "H's_rate_over_D's": 1.2}}}, {"hop": "H moves among the metals", "saddles_on_the_way": 1, "H_moves_Å": [3.02], "film's_change": {"furthest_move": "O by 1.43 Å", "move_over_0.5_Å": "3 O", "bonds_broken": "3 In–O", "bonds_made": "2 In–O"}, "saddle": {"its_unstable_mode_moves_most": "H", "hydrogen": [{"nearest_O_Å": 2.288, "its_metals": "In at 2.03 Å (5 O), In at 2.45 Å (5 O)", "Bader_charge_e": -0.43}], "atoms_within_3.5_Å_of_the_moving_H_xyz": "H 0.00 0.00 0.00; In 1.70 -0.36 1.05; O -0.18 -0.80 2.14; O 2.19 -0.07 -1.02; In -1.92 -1.51 -0.03; O -0.84 -1.24 -1.95; O -0.91 2.17 -1.14; In 1.14 1.73 -1.73; Zn 1.06 -1.46 -2.02; In -1.62 0.70 -2.48; O 1.58 1.47 2.19; In -0.53 1.21 2.81; O -2.96 0.03 -0.96; O 1.08 -3.15 -1.00", "imaginary_wavenumber_cm⁻¹": 273}, "end": {"hydrogen_is": "H on metal", "hydrogen": [{"nearest_O_Å": 2.562, "its_metals": "In at 1.79 Å (4 O), In at 2.26 Å (5 O)", "Bader_charge_e": -0.42}]}, "end_over_the_start_eV": {"r²SCAN": 0.52, "HSE06": 0.53, "DD-PBE0": 0.53, "HISS": 0.52, "HSE06, relaxed": 0.53}, "barrier_eV": {"r²SCAN": 1.29, "HSE06": 1.24, "DD-PBE0": 1.25, "HISS": 1.26, "HSE06, relaxed": 1.23}, "barrier's_range_across_methods": {"eV": 0.06, "percent_of_their_mean": 5}, "zero-point_change_eV": -0.04, "rates": {"100 °C": {"prefactor_THz": 190.0, "log10_of_the_rate_per_second": {"HSE06": -2.5, "DD-PBE0": -2.6, "HISS": -2.8, "HSE06, relaxed": -2.3}, "range_in_decades": 0.5, "H's_rate_over_D's": 1.5}, "250 °C": {"prefactor_THz": 170.0, "log10_of_the_rate_per_second": {"HSE06": 2.3, "DD-PBE0": 2.2, "HISS": 2.1, "HSE06, relaxed": 2.4}, "range_in_decades": 0.3, "H's_rate_over_D's": 1.4}, "400 °C": {"prefactor_THz": 160.0, "log10_of_the_rate_per_second": {"HSE06": 4.9, "DD-PBE0": 4.9, "HISS": 4.7, "HSE06, relaxed": 5.0}, "range_in_decades": 0.3, "H's_rate_over_D's": 1.3}}, "notes": ["At the saddle, in r²SCAN, the highest filled level lies over the conduction edge or within 0.3 eV of it, so in a larger cell the band may take its electrons."]}]}], "note_on_the_runs": "A run of rough relaxations has up to four, with the time of all and the steps of the longest.", "run_times": ["rough r²SCAN relaxations of a search, in our DFT code, 10 runs (178 atoms): 108 to 548 s each on 8 vCPUs (AMD EPYC).", "rough r²SCAN bands, with their saddles and descents, in our DFT code, 34 runs (178 atoms): 432 to 2,566 s each on 8 vCPUs (AMD EPYC, Intel Xeon).", "r²SCAN saddle search and single point, in our DFT code, 6 runs (178 atoms): 237 to 543 s each on 8 vCPUs (AMD EPYC).", "single points in HSE06, DD-PBE0, HISS, with the search for lower states, in our DFT code, 10 runs (178 atoms): 39 to 103 s each on one H200.", "HSE06 saddle search and single point, in our DFT code, 5 runs (178 atoms): 29 to 46 s each on one H200.", "r²SCAN relaxation and single point, in our DFT code, 5 runs (178 atoms): 259 to 361 s each on 8 vCPUs (AMD EPYC).", "HSE06 relaxation and single point, in our DFT code, 5 runs (178 atoms): 21 to 26 s each on one H200.", "the whole cell's rough r²SCAN force constants, by finite differences, in our DFT code, 7 runs (178 atoms): 199 to 212 s each on one H200.", "the whole cell's rough r²SCAN force constants, by finite differences, in our DFT code (178 atoms): 241 s on one H100.", "single points in r²SCAN, HSE06, DD-PBE0, HISS, with the search for lower states, in our DFT code, 3 runs (178 atoms): 42 to 43 s each on one H100."]}